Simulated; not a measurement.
{"formula": "AgGa(SeO3)2", "space_group": "Pnma", "property": "refractive index and optical absorption", "method": {"name": "r²SCAN by independent particles, moved to HSE06's gap, without excitons, local fields, phonons or spin–orbit coupling", "program": "dft", "known_error": "In our tests on 54 crystals with direct gaps over 1.2 eV, it missed the refractive index measured below the gap by 3% on average, while Abbe numbers were about a quarter too high, and absorption near the edge was often only half the measured."}, "notes": ["Local fields, which are strong in a molecule or a molecular ion, would lower the index most along its bonds, and can halve the birefringence.", "The remaining notes are on the crystal's structure and ground state.", "r²SCAN puts Cu's and Ag's filled d levels too high, so such a compound's gap is typically 0.8 to 1.5 eV too narrow, and can close."], "caution": "Some of these results are doubtful; see the notes after them.", "values": {"refractive_index_at_long_wavelengths": 1.93, "electronic_permittivity": 3.71, "refractive_index_at_589_nm": 1.96, "refractive_index_at_589_nm_by_polarisation": {"along a": 1.9, "along b": 2.02, "along c": 1.96}, "birefringence_at_long_wavelengths": 0.103, "birefringence_at_589_nm": 0.112, "abbe_number": 38, "onset_of_direct_absorption_at_1_per_μm_eV": 5.18, "onset_above_band_gap_eV": 0.31, "onset_of_direct_absorption_at_10_per_μm_eV": 5.49, "direct_absorption_at_589_nm_per_μm": 0, "efficiency_of_an_ideal_solar_cell_0.5_μm_thick_by_direct_absorption_percent": 0.0}, "structure": {"cell": {"a": 12.617, "b": 5.34, "c": 7.813}, "sites": [["Ag", "4c", 0.1227, 0.25, 0.0169], ["Ga", "4c", 0.3972, 0.25, 0.1991], ["Se", "4c", 0.2051, 0.25, 0.4846], ["Se", "4c", 0.436, 0.25, 0.7882], ["O", "4c", 0.3361, 0.25, 0.43], ["O", "4c", 0.481, 0.25, 0.9923], ["O", "8d", 0.0059, 0.0078, 0.8001], ["O", "8d", 0.2106, -0.0001, 0.6215]], "relaxed_in": "r²SCAN", "starting_structure": "a guess, made by putting other elements into another crystal's structure, and relaxing or resizing it with learned potentials"}, "ground_state": {"method": "r²SCAN", "program": "dft", "energy_above_hull_meV_per_atom": 0, "magnetic_order": "none"}, "notes_on_the_results": {"notes": ["Every transition is moved up by 1.30 eV, which makes the least direct gap 4.87 eV, as in HSE06. That is also its band gap.", "The transition across r²SCAN's least direct gap, at Γ, is weak: its Kane energy 2|p|²/m is 0.10 eV, as a mean over polarisations (0.00 along a, 0.29 along b and 0.00 along c). That is summed over the 3 transitions within about 0.03 eV of the lowest. The first transition at that point whose mean Kane energy is 1 eV or more lies 1.17 eV higher.", "Direct absorption that is under 1 per μm, but can still matter in a thick piece, begins at the least direct gap of 4.87 eV.", "Some polarisation reaches 1 per μm at 5.08 eV, and at 5.26 eV all of them do, a spread of 0.18 eV. By axis, it is first reached at 5.21 eV along a, 5.08 eV along b and 5.26 eV along c.", "Up to 12 eV, the mean ε₂, smoothed by 0.1 eV, has peaks of 4.0 at 7.7 eV and 3.9 at 10.6 eV.", "Spin–orbit coupling, which is left out, narrows the least direct gap by 0.10 eV, and may move the onsets by as much.", "The onsets share the error of HSE06's gap. In our tests on crystals other than halides to which it gave 4 to 6 eV, HSE06 missed 14 measured band gaps by 0.4 eV on average, nearly always too narrow, and 28 edges of absorption by as much, either way."]}, "run_times": {"this_property": ["HSE06 single point with band energies (40 atoms, 18 k-points, bands at 8 k-points): 85 s on 16 vCPUs (AMD EPYC).", "r²SCAN single point with independent-particle optics (40 atoms, 36 k-points, 18-point k-mesh for the optics, 315 bands, k·p interpolation between the k-points): 2.9 min on 4 vCPUs (AMD EPYC).", "r²SCAN single point with independent-particle optics (40 atoms, 36 k-points, 1 k-point for the optics, 67 empty bands): 22 s on 16 vCPUs (AMD EPYC).", "Together these used 40 vCPU-minutes."]}}